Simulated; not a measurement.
{"series": "HfO2 with 4 X on cation sites and 2 anion vacancies, in a cell of 32 formula units, with the dopants filling adjacent cation planes in turn, normal to the polar phase's c axis, stress-free", "what_changes": "the element X", "about": "These values are gathered from the members' own records, and the series may have further members that aren't given here. A pair of members is compared in the methods that have both. The methods disagree on it if two put it in opposite orders, each by more than any stated margin, and it's otherwise too close to tell if one is within that margin. Signs are counted likewise. A percentage is null where the mean size is within the margin. Agreement between methods doesn't show that they're right.", "quantities": [{"quantity": "the monoclinic (P2₁/c) phase's energy over the polar phase's, in meV per formula unit", "methods_and_checks": ["DFT, from structures that the learned potential PET-MAD proposed. Each semilocal functional has its own relaxations, and any other method is a single point on those of r²SCAN+rVV10. The nearest checks against measurements follow, for r²SCAN+rVV10. The tetragonal phase's energy over the monoclinic's at 0 K, against the heats of that change in hot HfO2 and ZrO2: 28% too high on 2 values (mark 30%); the change is 98% off. This missed our marks. Whether the dopants with which one lab found a high remanent polarisation (Y, La, Sr, Ba, Nd, Sm and Er) favour polar over monoclinic HfO2, at 6.25%, more than those with a low one (Al, Ga, In, Mg, Co and Ni): 42 of 42 pairs go the right way. This met our marks. The order within either group wasn't tested. Which way HfO2's phases move with more Y, Sr, Ba, Mg or Ce, against experiment: 5 of 6 go the right way. This met our marks. The wrong one is Mg's."], "members": [{"member": "Al", "r²SCAN": -41.0, "PBEsol": -38.2, "LDA": -25.0, "HSE06": -49.8}, {"member": "Y", "note": "Its own record lists a doubt. Of two searches for the stress-free polar phase, before any neutral vacancy was added, the less distorted cell was kept, which lay 11% of the way to another phase or variant. The other, at 40%, was 10 meV per formula unit lower in r²SCAN+rVV10.", "r²SCAN": -36.9, "PBEsol": -34.3, "LDA": -23.4, "HSE06": -44.9}, {"member": "La", "note": "Its own record lists a doubt. The cell that is listed as the polar phase is strongly distorted, and lies 31% of the way to the antipolar phase.", "r²SCAN": -11.3, "PBEsol": -5.0, "LDA": 11.1, "HSE06": -19.3}]}, {"quantity": "the tetragonal (P4₂/nmc) phase's energy over the polar phase's, in meV per formula unit", "methods_and_checks": ["DFT, from structures that the learned potential PET-MAD proposed. Each semilocal functional has its own relaxations, and any other method is a single point on those of r²SCAN+rVV10. The nearest checks against measurements follow, for r²SCAN+rVV10. The tetragonal phase's energy over the monoclinic's at 0 K, against the heats of that change in hot HfO2 and ZrO2: 28% too high on 2 values (mark 30%); the change is 98% off. This missed our marks. Whether the dopants with which one lab found a high remanent polarisation (Y, La, Sr, Ba, Nd, Sm and Er) favour polar over monoclinic HfO2, at 6.25%, more than those with a low one (Al, Ga, In, Mg, Co and Ni): 42 of 42 pairs go the right way. This met our marks. The order within either group wasn't tested. Which way HfO2's phases move with more Y, Sr, Ba, Mg or Ce, against experiment: 5 of 6 go the right way. This met our marks. The wrong one is Mg's."], "members": [{"member": "Al", "note": "Its own record lists a doubt. The cell that is listed as tetragonal is so only on average. It has distorted with the cell's own period, and only 62% of the Hf and Zr that could have eight bonds keep them. An undistorted tetragonal phase would lie higher.", "r²SCAN": 2.2, "PBEsol": 4.5, "LDA": 6.1, "HSE06": -0.9}, {"member": "Y", "note": "Its own record lists a doubt. Of two searches for the stress-free polar phase, before any neutral vacancy was added, the less distorted cell was kept, which lay 11% of the way to another phase or variant. The other, at 40%, was 10 meV per formula unit lower in r²SCAN+rVV10. The cell that is listed as tetragonal is so only on average. It has distorted with the cell's own period, and only 38% of the Hf and Zr that could have eight bonds keep them. An undistorted tetragonal phase would lie higher.", "r²SCAN": -25.1, "PBEsol": -26.9, "LDA": -36.1}, {"member": "La", "note": "Its own record lists a doubt. The cell that is listed as the polar phase is strongly distorted, and lies 31% of the way to the antipolar phase. The cell that is listed as tetragonal is so only on average. It has distorted with the cell's own period, and only 48% of the Hf and Zr that could have eight bonds keep them. An undistorted tetragonal phase would lie higher.", "PBEsol": -22.5, "LDA": -26.5, "HSE06": -28.0}]}, {"quantity": "the polar phase's gap, in eV", "methods_and_checks": ["DFT, from structures that the learned potential PET-MAD proposed. Each semilocal functional has its own relaxations, and any other method is a single point on those of r²SCAN+rVV10. The gap counts a defect's level. The nearest checks against measurements follow. The HSE06 gap, against a film of Hf0.5Zr0.5O2: 6% too high on 1 value (mark 10%). This met our marks."], "members": [{"member": "Al", "r²SCAN+rVV10": 4.41, "r²SCAN": 4.44, "PBEsol": 3.94, "LDA": 3.94, "HSE06": 5.61}, {"member": "Y", "note": "Its own record lists a doubt. Of two searches for the stress-free polar phase, before any neutral vacancy was added, the less distorted cell was kept, which lay 11% of the way to another phase or variant. The other, at 40%, was 10 meV per formula unit lower in r²SCAN+rVV10.", "r²SCAN+rVV10": 3.89, "r²SCAN": 3.97, "PBEsol": 3.49, "LDA": 3.45, "HSE06": 5.0}, {"member": "La", "note": "Its own record lists a doubt. The cell that is listed as the polar phase is strongly distorted, and lies 31% of the way to the antipolar phase.", "r²SCAN+rVV10": 4.19, "r²SCAN": 4.24, "PBEsol": 3.73, "LDA": 3.7, "HSE06": 5.34}], "agreement": {"margin": 0.03, "all methods": {"on_each_member's_sign": {"agree": 3, "disagree": 0}, "on_each_pair's_order": {"agree": 3, "disagree": 0}}, "r²SCAN against r²SCAN+rVV10": {"on_each_member's_sign": {"agree": 3, "disagree": 0}, "on_each_pair's_order": {"agree": 3, "disagree": 0}, "mean_difference": 0.0533, "mean_absolute_difference_as_percent_of_the_mean_size": 1.3, "mean_absolute_difference_in_changes_between_members_as_percent_of_their_mean_size": 9.6}, "PBEsol against r²SCAN+rVV10": {"on_each_member's_sign": {"agree": 3, "disagree": 0}, "on_each_pair's_order": {"agree": 3, "disagree": 0}, "mean_difference": -0.443, "mean_absolute_difference_as_percent_of_the_mean_size": 10.6, "mean_absolute_difference_in_changes_between_members_as_percent_of_their_mean_size": 13.5}, "LDA against r²SCAN+rVV10": {"on_each_member's_sign": {"agree": 3, "disagree": 0}, "on_each_pair's_order": {"agree": 3, "disagree": 0}, "mean_difference": -0.467, "mean_absolute_difference_as_percent_of_the_mean_size": 11.2, "mean_absolute_difference_in_changes_between_members_as_percent_of_their_mean_size": 9.6}, "HSE06 against r²SCAN+rVV10": {"on_each_member's_sign": {"agree": 3, "disagree": 0}, "on_each_pair's_order": {"agree": 3, "disagree": 0}, "mean_difference": 1.15, "mean_absolute_difference_as_percent_of_the_mean_size": 27.7, "mean_absolute_difference_in_changes_between_members_as_percent_of_their_mean_size": 17.3}}}, {"quantity": "the barrier to uniform reversal by the tetragonal structure, in meV per formula unit", "methods_and_checks": ["DFT, from structures that the learned potential PET-MAD proposed. Each semilocal functional has its own relaxations, and any other method is a single point on those of r²SCAN+rVV10. A barrier is its top over the starting state, so it leaves out the larger climb from any lower structure on the way. Barriers have no measured values. The nearest checks against measurements follow, for r²SCAN+rVV10. The steepest slope of a uniform reversal's energy against its polarisation, on the route where it's least, against the coercive fields along c of (111) HfO2 films with Ce, Y or Zr: 7.7 times as large on 5 values (mark 50%). This missed our marks. Films switch by nuclei and moving walls."], "members": [{"member": "Al", "note": "No value, as the reversed state relaxed to a structure nearer to the tetragonal phase."}, {"member": "Y", "note": "Its own record lists a doubt. Of two searches for the stress-free polar phase, before any neutral vacancy was added, the less distorted cell was kept, which lay 11% of the way to another phase or variant. The other, at 40%, was 10 meV per formula unit lower in r²SCAN+rVV10. In LDA, the reversed state of the route by the tetragonal structure distorted past our own limits for counting it as that phase, or changed its variant.", "r²SCAN+rVV10": 34.6, "r²SCAN": 36.4, "PBEsol": 32.3, "HSE06": 32.1}, {"member": "La", "note": "Its own record lists a doubt. The cell that is listed as the polar phase is strongly distorted, and lies 31% of the way to the antipolar phase.", "r²SCAN": 107.2, "PBEsol": 104.1, "LDA": 111.7, "HSE06": 99.6}]}, {"quantity": "the barrier to uniform reversal across the cation planes, in meV per formula unit", "methods_and_checks": ["DFT, from structures that the learned potential PET-MAD proposed. Each semilocal functional has its own relaxations, and any other method is a single point on those of r²SCAN+rVV10. A barrier is its top over the starting state, so it leaves out the larger climb from any lower structure on the way. Barriers have no measured values. The nearest checks against measurements follow, for r²SCAN+rVV10. The steepest slope of a uniform reversal's energy against its polarisation, on the route where it's least, against the coercive fields along c of (111) HfO2 films with Ce, Y or Zr: 7.7 times as large on 5 values (mark 50%). This missed our marks. Films switch by nuclei and moving walls."], "members": [{"member": "Al", "r²SCAN+rVV10": 121.4, "r²SCAN": 131.4, "PBEsol": 118.9, "LDA": 115.5, "HSE06": 145.3}, {"member": "Y", "note": "Its own record lists a doubt. Of two searches for the stress-free polar phase, before any neutral vacancy was added, the less distorted cell was kept, which lay 11% of the way to another phase or variant. The other, at 40%, was 10 meV per formula unit lower in r²SCAN+rVV10. On the route across the cation planes, in r²SCAN+rVV10, r²SCAN, PBEsol and LDA, an atom ends on another site than its own, as when it fills a vacancy. That hop is part of the route's energies and of the charge that it moves.", "r²SCAN+rVV10": 173.5, "r²SCAN": 182.8, "PBEsol": 169.2, "LDA": 168.6, "HSE06": 197.2}, {"member": "La", "note": "No value, as the reversed state distorted past our own limits for counting it as that phase, or changed its variant."}], "agreement": {"margin": 2.0, "all methods": {"on_each_member's_sign": {"agree": 2, "disagree": 0}, "on_each_pair's_order": {"agree": 1, "disagree": 0}}, "r²SCAN against r²SCAN+rVV10": {"on_each_member's_sign": {"agree": 2, "disagree": 0}, "on_each_pair's_order": {"agree": 1, "disagree": 0}, "mean_difference": 9.65, "mean_absolute_difference_as_percent_of_the_mean_size": 6.5, "mean_absolute_difference_in_changes_between_members_as_percent_of_their_mean_size": 1.3}, "PBEsol against r²SCAN+rVV10": {"on_each_member's_sign": {"agree": 2, "disagree": 0}, "on_each_pair's_order": {"agree": 1, "disagree": 0}, "mean_difference": -3.4, "mean_absolute_difference_as_percent_of_the_mean_size": 2.3, "mean_absolute_difference_in_changes_between_members_as_percent_of_their_mean_size": 3.5}, "LDA against r²SCAN+rVV10": {"on_each_member's_sign": {"agree": 2, "disagree": 0}, "on_each_pair's_order": {"agree": 1, "disagree": 0}, "mean_difference": -5.4, "mean_absolute_difference_as_percent_of_the_mean_size": 3.7, "mean_absolute_difference_in_changes_between_members_as_percent_of_their_mean_size": 1.9}, "HSE06 against r²SCAN+rVV10": {"on_each_member's_sign": {"agree": 2, "disagree": 0}, "on_each_pair's_order": {"agree": 1, "disagree": 0}, "mean_difference": 23.8, "mean_absolute_difference_as_percent_of_the_mean_size": 16.1, "mean_absolute_difference_in_changes_between_members_as_percent_of_their_mean_size": 0.4}}}, {"quantity": "the barrier on the lowest free path found, in meV per formula unit", "methods_and_checks": ["DFT, from structures that the learned potential PET-MAD proposed. Each semilocal functional has its own relaxations, and any other method is a single point on those of r²SCAN+rVV10. A barrier is its top over the starting state, so it leaves out the larger climb from any lower structure on the way. On a free path the rows of atoms needn't reverse in step, so its barrier depends on the cell's size. The main method is r²SCAN+rVV10. The other methods have only the saddle that is highest in the main one. Barriers have no measured values. The nearest checks against measurements follow, for r²SCAN+rVV10. The steepest slope of a uniform reversal's energy against its polarisation, on the route where it's least, against the coercive fields along c of (111) HfO2 films with Ce, Y or Zr: 7.7 times as large on 5 values (mark 50%). This missed our marks. Films switch by nuclei and moving walls."], "members": [{"member": "Al", "note": "Not every route had a reversed state to search towards.", "r²SCAN+rVV10": 37.6, "r²SCAN": 33.5, "PBEsol": 38.6, "LDA": 42.8, "HSE06": 30.6}, {"member": "Y", "note": "Its own record lists a doubt. Of two searches for the stress-free polar phase, before any neutral vacancy was added, the less distorted cell was kept, which lay 11% of the way to another phase or variant. The other, at 40%, was 10 meV per formula unit lower in r²SCAN+rVV10.", "r²SCAN+rVV10": 20.1, "r²SCAN": 21.1, "PBEsol": 18.6, "LDA": 15.4, "HSE06": 18.2}, {"member": "La", "note": "Not every route had a reversed state to search towards. Its own record lists a doubt. The cell that is listed as the polar phase is strongly distorted, and lies 31% of the way to the antipolar phase.", "r²SCAN": 98.8, "PBEsol": 94.4, "LDA": 100.8, "HSE06": 92.3}]}, {"quantity": "the polarisation that reverses by the tetragonal structure, in μC/cm²", "methods_and_checks": ["DFT, from structures that the learned potential PET-MAD proposed. Each semilocal functional has its own relaxations, and any other method is a single point on those of r²SCAN+rVV10. The nearest checks against measurements follow, for r²SCAN+rVV10. The polarisation by the tetragonal route, against spontaneous ones inferred from Y-doped HfO2 films: 12% off on 3 values (mark 20%). This met our marks. That polarisation, against √3 times the remanent one of (111) HfO2 films with Ce, Y or Zr: 2.1 times as large on 5 values (mark 20%); the changes are 46% off; 2 of 2 go the right way. This missed our marks. A remanent value counts only the part of a film that is polar and switches."], "members": [{"member": "Al", "note": "No value, as the reversed state relaxed to a structure nearer to the tetragonal phase."}, {"member": "Y", "note": "Its own record lists a doubt. Of two searches for the stress-free polar phase, before any neutral vacancy was added, the less distorted cell was kept, which lay 11% of the way to another phase or variant. The other, at 40%, was 10 meV per formula unit lower in r²SCAN+rVV10. In LDA, the reversed state of the route by the tetragonal structure distorted past our own limits for counting it as that phase, or changed its variant.", "r²SCAN+rVV10": 40.5, "PBEsol": 41.6}, {"member": "La", "note": "Its own record lists a doubt. The cell that is listed as the polar phase is strongly distorted, and lies 31% of the way to the antipolar phase.", "r²SCAN": 38.8, "PBEsol": 40.0, "LDA": 41.2}]}, {"quantity": "the polarisation that reverses across the cation planes, in μC/cm²", "methods_and_checks": ["DFT, from structures that the learned potential PET-MAD proposed. Each semilocal functional has its own relaxations, and any other method is a single point on those of r²SCAN+rVV10. The nearest checks against measurements follow, for r²SCAN+rVV10. The polarisation by the tetragonal route, against spontaneous ones inferred from Y-doped HfO2 films: 12% off on 3 values (mark 20%). This met our marks. That polarisation, against √3 times the remanent one of (111) HfO2 films with Ce, Y or Zr: 2.1 times as large on 5 values (mark 20%); the changes are 46% off; 2 of 2 go the right way. This missed our marks. A remanent value counts only the part of a film that is polar and switches."], "members": [{"member": "Al", "r²SCAN+rVV10": 74.7, "r²SCAN": 76.1, "PBEsol": 73.8, "LDA": 73.4}, {"member": "Y", "note": "Its own record lists a doubt. Of two searches for the stress-free polar phase, before any neutral vacancy was added, the less distorted cell was kept, which lay 11% of the way to another phase or variant. The other, at 40%, was 10 meV per formula unit lower in r²SCAN+rVV10. On the route across the cation planes, in r²SCAN+rVV10, r²SCAN, PBEsol and LDA, an atom ends on another site than its own, as when it fills a vacancy. That hop is part of the route's energies and of the charge that it moves.", "r²SCAN+rVV10": 71.6, "r²SCAN": 72.2, "PBEsol": 71.2, "LDA": 71.7}, {"member": "La", "note": "No value, as the reversed state distorted past our own limits for counting it as that phase, or changed its variant."}], "agreement": {"margin": 0.3, "all methods": {"on_each_member's_sign": {"agree": 2, "disagree": 0}, "on_each_pair's_order": {"agree": 1, "disagree": 0}}, "r²SCAN against r²SCAN+rVV10": {"on_each_member's_sign": {"agree": 2, "disagree": 0}, "on_each_pair's_order": {"agree": 1, "disagree": 0}, "mean_difference": 1.0, "mean_absolute_difference_as_percent_of_the_mean_size": 1.4}, "PBEsol against r²SCAN+rVV10": {"on_each_member's_sign": {"agree": 2, "disagree": 0}, "on_each_pair's_order": {"agree": 1, "disagree": 0}, "mean_difference": -0.65, "mean_absolute_difference_as_percent_of_the_mean_size": 0.9, "mean_absolute_difference_in_changes_between_members_as_percent_of_their_mean_size": 16.1}, "LDA against r²SCAN+rVV10": {"on_each_member's_sign": {"agree": 2, "disagree": 0}, "on_each_pair's_order": {"agree": 1, "disagree": 0}, "mean_difference": -0.6, "mean_absolute_difference_as_percent_of_the_mean_size": 1.0, "mean_absolute_difference_in_changes_between_members_as_percent_of_their_mean_size": 45.2}}}]}